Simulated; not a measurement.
{"formula": "Sc3SbO7", "space_group": "Cmcm", "property": "Mössbauer parameters", "of": {"nucleus": "121Sb"}, "method": {"name": "r²SCAN", "program": "dft", "known_error": "In our tests its isomer shifts missed 16 measured ones by 0.5 mm/s on average, and its quadrupole couplings missed 83 measured ones of various elements, three of them Sb's, by 10% in the median."}, "notes": ["The parameters are for atoms at rest. Velocities are for the γ ray of 37.13 keV. The coupling is eQVzz, for the ground level's tabulated quadrupole moment Q of −543 mb (Stone, IAEA, INDC(NDS)-0833, 2021).", "The isomer shift is against InSb, from the density at the nucleus by a straight line that is fitted to the measured shifts of 16 sites. In our tests that line put InSb itself at +0.47 mm/s, and not at zero. How well it ranks similar crystals hasn't been tested.", "Spin–orbit coupling is left out, which can move the gradients at and beside Sb. In our tests it moved some heavy elements' by next to nothing, and Bi's in Bi₂Se₃ by over half.", "The remaining notes are on the crystal's structure and ground state.", "The gap in r²SCAN is typically 20 to 30% too narrow, by our tests."], "values": {"sites": {"Sb": {"isomer_shift_mm_per_s": 8.46, "quadrupole_coupling_mm_per_s": -5.81, "Vzz_1e21_V_per_m2": 13.3, "asymmetry": 0.3, "Vzz_axis": "along c"}}}, "structure": {"cell": {"a": 7.085, "b": 9.989, "c": 7.111}, "sites": [["Sc", "4a", 0, 0, 0], ["Sc", "8g", 0.2328, 0.2635, 0.25], ["Sb", "4b", 0, 0.5, 0], ["O", "4c", 0, 0.1424, 0.25], ["O", "4c", 0, 0.419, 0.25], ["O", "4c", 0, 0.8712, 0.25], ["O", "16h", 0.2047, 0.3725, 0.5353]], "relaxed_in": "r²SCAN", "starting_structure": "a guess, made by putting other elements into another crystal's structure, and relaxing or resizing it with learned potentials"}, "ground_state": {"method": "r²SCAN", "program": "dft", "energy_above_hull_meV_per_atom": 59, "magnetic_order": "none"}, "notes_on_the_results": {"notes": ["By Löwdin's projections, Sb's valence shell holds 0.95 s and 1.79 p electrons, of which the p orbital along the axis of Vzz holds 0.58 electrons, and the two across it 0.60 each on average. These counts move charge from anions to cations, so they compare only between sites with like neighbours, and to about 0.03 electron. In our tests an imbalance of under 0.2 electron followed the gradient poorly. In a few test crystals an s electron was worth about −19 mm/s of shift, and a p electron +1."]}, "run_times": {"this_property": ["r²SCAN single point with electric field gradients (22 atoms, 144 k-points): 21 s on 4 vCPUs (AMD EPYC).", "r²SCAN single point (22 atoms, 144 k-points): 31 s on 4 vCPUs (AMD EPYC).", "Together these used 3.5 vCPU-minutes."]}}